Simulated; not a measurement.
{"defect": "a vacancy of Ge", "place": "2.2 Å into the Ge from interface 1, the (001) interface of Ge under Si", "stack": "Ge on Si(001)", "series": ["the vacancy at site 106 in a stack of Si₀.₇₅Ge₀.₂₅ on Si(001), and in stacks of the same bonding, by the alloy's share of Ge"], "model": "The clean cell has 240 atoms and is 12.2 × 12.2 Å in the plane. It repeats 17 Å of Ge and 16 Å of Si, with no vacuum. The cell is a coherent (001) superlattice of 17 Å of Ge and 16 Å of Si, with Si's r²SCAN lattice constant in the plane (a = 5.444 Å). The Ge is compressed by 4.1%. It was built from the ideal lattices, and r²SCAN relaxed its atoms and its period.", "method": "Plane-wave PAW DFT in our DFT code, with waves that fade out about a cutoff of 510 eV and end at 561, the one k-point (¼, ¼, ¼) and 0.01 eV of Gaussian smearing. The meta-GGA r²SCAN and the screened hybrid HSE06 each relaxed all the atoms, at a fixed lattice. The learned potential PET-MAD, which knows no charge, relaxed 62 starts near this site and proposed 14 forms. Rough neutral single points, and then the relaxed states' orbitals, suggested which charges could be stable with the Fermi level between about -0.2 and 1.1 eV on HSE06's scale below. No charge past ±4 was tried, nor past ±2 in a cell that differs from the clean one only by an O atom or an added H. r²SCAN relaxed the likeliest forms, and some that were built by rule, with the charge 0, −1, −2, −3 or −4. In each charge that it held, it also relaxed any new form among the lowest two that another learned potential found from those forms and 32 or more distortions. That search had two rounds, whose starts and forms are counted together, repeats included. The second had more and other distortions, and handed up to twice as many forms to r²SCAN. HSE06 relaxed the lowest of them and further starts, with the charge 0, −1, −2 or −3. Each charge's lowest state was then solved again, in every functional, with a free spin and a search for lower electronic states. A charge counts only if it stays at the defect. Its periodic images are removed by this study's own solution of Komsa and Pasquarello's model, with a Gaussian charge and a fitted dipole between layers of calculated permittivity, lined up at the far atoms. As a check, HSE06 relaxed each state again in a cell of twice the area, without that search. A layer's band edges are calculated apart, in the same functional on a k-mesh, and lined up by the potential at its inner atoms. They are the bulk material's, and lack a thin layer's confinement, though a monolayer's are those of the lone sheet. A crystal's have r²SCAN's shift from spin–orbit coupling, which nothing else has, and a glass's lie in the tails of its bands. No energy has vibrations or temperature.", "known_errors": "Against 10 measured levels of dangling bonds at Si and SiC under SiO₂, HSE06 was 0.58 eV off on average (28% of the gap). That failed our check, as it did no better between like cases than predicting no change. On Si its +1/0 levels were on average 0.31 eV too low (28%), and its 0/−1 levels 0.13 eV too high (12%). On SiC those of a C adatom over a second-layer C, which may not be the measured centre, were 2.01 eV too high (62%). Against 46 measured levels of main-group defects in bulk crystals, placed in the middle of such stacks' channels, HSE06 gave a value for 43, and was 0.13 eV off on average (7% of the gap). That missed our marks, but beat predicting no change between like cases. Against 24 measured levels of transition metals placed likewise, HSE06 was 0.18 eV off on average (13% of the gap). That passed our check. Against 7 measured valence offsets of heterojunctions, HSE06 was 0.12 eV off on average (23% of their size). That missed our marks, but beat predicting no change between like cases. HSE06's isotropic hyperfine couplings were a median of 22% from 9 measured ones. That missed our marks, but beat predicting no change between like cases. This stack's HSE06 barrier for holes from Ge into Si, as a mean over its interfaces, is 0.19 eV (24%) over the median of 2 laboratories' measurements. A 4×4 k-mesh moved r²SCAN's formation energies of seven defects by up to 0.03 eV (about 1%) in a stack on Si that is 12 Å wide, and a Si vacancy's by 0.18 eV (about 5%) in one of 11 Å. The search for forms had one round unless the method says two, and it can miss a lower one, above all in a glass. After one round, a harder search put some charge over 0.1 eV lower in r²SCAN in 18 of 70 random defects, by 0.55 eV on average (19% of those formation energies) and up to 1.3. After two, a third round did so in 8 of 50 others, by 0.47 eV on average (23% of those formation energies) and up to 1.0. A state with fewer than two unpaired electrons had our DFT code's light search for lower electronic states, and its standard one lowered none of 180 such states. In 139 defects, VASP's r²SCAN levels on the same structures differed by 0.02 eV on average (0.8% of the first layer's HSE06 gap).", "notes": ["In HSE06 the conduction band of Si reaches into the gap of Ge, to 0.16 eV, so a level or a Fermi level over that lies in that band.", "In r²SCAN charge −2 has another spin than in HSE06."], "conventions": "Edges, levels and orbitals count from each functional's own valence edge of Ge, where that layer comes nearest to the defect. A formation energy has the Fermi level there, and exchanges atoms with Ge. A solid element has its r²SCAN structure, a dense k-mesh, and no spin unless it's Cr, Mn, Fe, Co or Ni. Atoms keep their numbers in the clean stack. The near atoms' places count from the defect's centre, with z across the layers. Each is at its periodic image nearest that, so a bond may cross the cell's edge. An IAO charge is an atom's charge in our DFT code's intrinsic atomic orbitals. A distortion includes any shift of whole layers against each other, which so small a cell can exaggerate.", "the_site_in_the_clean_stack_in_HSE06": {"atoms": [{"atom": "Ge106", "bonds_angstrom": ["Ge 2.416", "Ge 2.416", "Ge 2.419", "Ge 2.420"], "bond_angles_degrees": [105.4, 105.6, 111.5, 111.5, 111.5, 111.5], "iao_charge": 0.0}], "distances_between_its_neighbours_angstrom": [3.85, 3.85, 4.0, 4.0, 4.0, 4.0]}, "band_edges_eV": {"HSE06": {"Ge": {"valence": 0.0, "conduction": 0.45}, "Si": {"valence": -0.96, "conduction": 0.16}}, "HISS": {"Ge": {"valence": 0.0, "conduction": 0.66}, "Si": {"valence": -1.03, "conduction": 0.38}}, "TASK": {"Ge": {"valence": 0.0, "conduction": 0.56}, "Si": {"valence": -0.94, "conduction": 0.07}}, "r²SCAN": {"Ge": {"valence": 0.0, "conduction": 0.18}, "Si": {"valence": -0.9, "conduction": -0.15}}, "G₀W₀ from HSE06, in the bulk crystal, on HSE06's scale, with no like correction to the defect's levels": {"known_error": "G₀W₀'s edges aren't shown to be better than the hybrids'.", "Ge": {"valence": -0.54, "conduction": 0.08}, "Si": {"valence": -1.51, "conduction": -0.11}}}, "lowest held charges as the Fermi level rises through the gap of Ge": {"HSE06": ["0", "−1", "−2"], "HISS": ["0", "−1", "−2"], "TASK": ["−1", "−2"], "r²SCAN": ["−1", "−2"]}, "charge_transition_levels": [{"charges": "0/−1", "eV": {"HSE06": 0.04, "HISS": 0.18, "TASK": -0.08, "r²SCAN": -0.16}, "against Ge": {"in the gap": ["HSE06", "HISS"], "under the valence edge": ["TASK", "r²SCAN"]}, "in_HSE06": {"both_charges_can_be_the_lowest": true, "mass_weighted_distortion_angstrom_root_u": 2.8, "from the edges of Ge, eV": {"over_valence": 0.04, "under_conduction": 0.41}, "from the edges of Si, eV": {"over_valence": 1.0, "under_conduction": 0.12}, "at the fixed atoms of charge 0": {"vertical_level_eV": 0.15, "relaxation_energy_eV": 0.11}, "at the fixed atoms of charge −1": {"vertical_level_eV": -0.07, "relaxation_energy_eV": 0.11}, "eV in a cell of twice the area": 0.08}}, {"charges": "−1/−2", "eV": {"HSE06": 0.29, "HISS": 0.51, "TASK": 0.23, "r²SCAN": 0.07}, "against Ge": {"in the gap": ["HSE06", "HISS", "TASK", "r²SCAN"]}, "in_HSE06": {"both_charges_can_be_the_lowest": true, "mass_weighted_distortion_angstrom_root_u": 3.0, "from the edges of Ge, eV": {"over_valence": 0.29, "under_conduction": 0.15}, "from the edges of Si, eV": {"over_valence": 1.26, "under_conduction": -0.13}, "at the fixed atoms of charge −2": {"vertical_level_eV": 0.16, "relaxation_energy_eV": 0.13}, "eV in a cell of twice the area": 0.33}}], "U = E(q+1) + E(q−1) − 2E(q), in eV, by q": {"−1": {"HSE06": 0.25, "HISS": 0.33, "TASK": 0.31, "r²SCAN": 0.23}}, "charge_states": [{"charge": "0", "formation_energy_eV": {"HSE06": 1.91, "HISS": 2.65, "r²SCAN": 1.83}, "in_HSE06": {"net_spin_moment_mu_B": 0, "atoms": [{"atom": "Ge94", "bonds_angstrom": {"Ge87": 2.44, "Ge83": 2.444, "Ge104": 2.564, "Ge96": 2.818}, "bond_angles_degrees": [99.5, 100.4, 101.2, 101.3, 101.7, 146.0], "iao_charge": -0.02, "iao_charge_in_the_clean_stack": 0.0}, {"atom": "Ge96", "bonds_angstrom": {"Ge86": 2.44, "Ge81": 2.444, "Ge101": 2.563, "Ge94": 2.818}, "bond_angles_degrees": [99.5, 100.4, 101.2, 101.3, 101.7, 146.0], "iao_charge": -0.02, "iao_charge_in_the_clean_stack": 0.0}, {"atom": "Ge113", "bonds_angstrom": {"Si123": 2.405, "Si126": 2.408, "Ge103": 2.568}, "bond_angles_degrees": [99.5, 100.7, 104.6], "iao_charge": -0.05, "iao_charge_in_the_clean_stack": -0.04}, {"atom": "Ge117", "bonds_angstrom": {"Si121": 2.405, "Si127": 2.408, "Ge102": 2.569}, "bond_angles_degrees": [99.5, 100.7, 104.6], "iao_charge": -0.05, "iao_charge_in_the_clean_stack": -0.04}], "distances_across_the_defect_angstrom": {"Ge94–Ge96": 2.82, "Ge113–Ge117": 2.85, "Ge94–Ge117": 3.58, "Ge96–Ge113": 3.58, "Ge96–Ge117": 3.58, "Ge94–Ge113": 3.58}, "new_bonds_angstrom": {"Ge94–Ge96": 2.82}, "largest_move_of_a_host_atom_angstrom": {"within 5 Å": 0.52, "beyond": 0.19}, "localised_orbitals": [{"eV": 0.16, "spin": "both", "filling": 0.0, "share_on_the_near_atoms": 0.55, "largest_shares": {"Ge113": 0.13, "Ge117": 0.13, "Ge102": 0.06, "Ge103": 0.06}}, {"eV": 0.24, "spin": "both", "filling": 0.0, "share_on_the_near_atoms": 0.52, "largest_shares": {"Ge96": 0.12, "Ge94": 0.12, "Ge101": 0.06, "Ge104": 0.06}}], "included_correction_for_periodic_images_eV": 0.0, "near_atoms_angstrom": {"Ge96": [-1.33, -0.46, -1.45], "Ge94": [1.33, 0.46, -1.45], "Ge117": [-0.46, 1.35, 1.52], "Ge113": [0.46, -1.35, 1.52], "Ge102": [-1.16, 3.33, 0.04], "Ge103": [1.16, -3.33, 0.04], "Ge101": [-3.34, -1.16, -0.02], "Ge104": [3.34, 1.16, -0.02], "Si121": [-2.41, 1.18, 2.91], "Si123": [2.41, -1.18, 2.91], "Si127": [1.2, 2.4, 2.91], "Si126": [-1.2, -2.4, 2.91], "Ge81": [-2.4, 1.18, -2.93], "Ge83": [2.4, -1.18, -2.93], "Ge86": [-1.19, -2.4, -2.93], "Ge87": [1.19, 2.4, -2.93], "Ge97": [0.57, 4.21, -1.44]}}, "change of HSE06's formation energy in a cell of twice the area, eV": -0.01}, {"charge": "−1", "formation_energy_eV": {"HSE06": 1.95, "HISS": 2.83, "r²SCAN": 1.67}, "in_HSE06": {"net_spin_moment_mu_B": 1, "atoms": [{"atom": "Ge94", "bonds_angstrom": {"Ge87": 2.448, "Ge83": 2.449, "Ge104": 2.563, "Ge96": 2.776}, "bond_angles_degrees": [99.5, 99.7, 101.0, 101.4, 101.9, 146.3], "iao_charge": 0.01, "iao_charge_in_the_clean_stack": 0.0}, {"atom": "Ge96", "bonds_angstrom": {"Ge86": 2.448, "Ge81": 2.449, "Ge101": 2.563, "Ge94": 2.776}, "bond_angles_degrees": [99.5, 99.7, 101.0, 101.4, 101.8, 146.3], "iao_charge": 0.01, "iao_charge_in_the_clean_stack": 0.0}, {"atom": "Ge113", "bonds_angstrom": {"Si123": 2.409, "Si126": 2.414, "Ge103": 2.524}, "bond_angles_degrees": [99.4, 100.8, 100.9], "iao_charge": -0.15, "iao_charge_in_the_clean_stack": -0.04}, {"atom": "Ge117", "bonds_angstrom": {"Si121": 2.409, "Si127": 2.414, "Ge102": 2.524}, "bond_angles_degrees": [99.5, 100.8, 100.9], "iao_charge": -0.15, "iao_charge_in_the_clean_stack": -0.04}], "distances_across_the_defect_angstrom": {"Ge94–Ge96": 2.78, "Ge113–Ge117": 2.99, "Ge96–Ge117": 3.48, "Ge94–Ge113": 3.48, "Ge96–Ge113": 3.49, "Ge94–Ge117": 3.49}, "new_bonds_angstrom": {"Ge94–Ge96": 2.78}, "largest_move_of_a_host_atom_angstrom": {"within 5 Å": 0.54, "beyond": 0.2}, "hirshfeld_spins": {"Ge113": 0.17, "Ge117": 0.17, "Ge102": 0.07, "Ge103": 0.07}, "hyperfine_couplings_MHz": [{"atom": "Ge113", "isotope": "Ge-73", "isotropic": -221.3, "principal_values": [-234.0, -216.0, -213.9]}, {"atom": "Ge117", "isotope": "Ge-73", "isotropic": -220.9, "principal_values": [-233.6, -215.6, -213.5]}, {"atom": "Ge103", "isotope": "Ge-73", "isotropic": -44.2, "principal_values": [-50.8, -41.3, -40.5]}, {"atom": "Ge102", "isotope": "Ge-73", "isotropic": -43.9, "principal_values": [-50.5, -41.0, -40.2]}], "localised_orbitals": [{"eV": -0.07, "spin": "up", "filling": 1.0, "share_on_the_near_atoms": 0.55, "largest_shares": {"Ge113": 0.14, "Ge117": 0.14, "Ge102": 0.06, "Ge103": 0.06}}, {"eV": 0.42, "spin": "down", "filling": 0.0, "share_on_the_near_atoms": 0.5, "largest_shares": {"Ge96": 0.08, "Ge94": 0.08, "Ge117": 0.05, "Ge113": 0.05}}], "included_correction_for_periodic_images_eV": 0.02, "near_atoms_angstrom": {"Ge96": [-1.32, -0.44, -1.42], "Ge94": [1.32, 0.44, -1.42], "Ge113": [0.48, -1.41, 1.41], "Ge117": [-0.49, 1.41, 1.41], "Ge101": [-3.33, -1.13, 0.0], "Ge104": [3.33, 1.13, 0.0], "Ge103": [1.2, -3.43, 0.07], "Ge102": [-1.2, 3.43, 0.07], "Si127": [1.15, 2.4, 2.89], "Si126": [-1.15, -2.4, 2.89], "Ge86": [-1.17, -2.39, -2.9], "Ge87": [1.18, 2.39, -2.9], "Si123": [2.38, -1.22, 2.89], "Si121": [-2.38, 1.22, 2.89], "Ge81": [-2.39, 1.19, -2.9], "Ge83": [2.39, -1.19, -2.9], "Ge97": [0.55, 4.22, -1.43]}}, "change of HSE06's formation energy in a cell of twice the area, eV": 0.02}, {"charge": "−2", "formation_energy_eV": {"HSE06": 2.25, "HISS": 3.35, "r²SCAN": 1.74}, "in_HSE06": {"net_spin_moment_mu_B": 0, "atoms": [{"atom": "Ge94", "bonds_angstrom": {"Ge83": 2.455, "Ge87": 2.467, "Ge104": 2.558, "Ge96": 2.736}, "bond_angles_degrees": [98.8, 99.3, 100.0, 100.1, 103.4, 147.2], "iao_charge": 0.03, "iao_charge_in_the_clean_stack": 0.0}, {"atom": "Ge96", "bonds_angstrom": {"Ge81": 2.455, "Ge86": 2.467, "Ge101": 2.558, "Ge94": 2.736}, "bond_angles_degrees": [98.8, 99.4, 100.1, 100.1, 103.4, 147.1], "iao_charge": 0.03, "iao_charge_in_the_clean_stack": 0.0}, {"atom": "Ge113", "bonds_angstrom": {"Si123": 2.415, "Si126": 2.435, "Ge103": 2.487}, "bond_angles_degrees": [96.4, 98.9, 99.7], "iao_charge": -0.23, "iao_charge_in_the_clean_stack": -0.04}, {"atom": "Ge117", "bonds_angstrom": {"Si121": 2.415, "Si127": 2.435, "Ge102": 2.487}, "bond_angles_degrees": [96.5, 98.9, 99.7], "iao_charge": -0.23, "iao_charge_in_the_clean_stack": -0.04}], "distances_across_the_defect_angstrom": {"Ge94–Ge96": 2.74, "Ge113–Ge117": 3.07, "Ge94–Ge113": 3.32, "Ge96–Ge117": 3.32, "Ge96–Ge113": 3.39, "Ge94–Ge117": 3.39}, "new_bonds_angstrom": {"Ge94–Ge96": 2.74}, "largest_move_of_a_host_atom_angstrom": {"within 5 Å": 0.56, "beyond": 0.21}, "localised_orbitals": [{"eV": 0.16, "spin": "both", "filling": 1.0, "share_on_the_near_atoms": 0.56, "largest_shares": {"Ge113": 0.13, "Ge117": 0.13, "Ge103": 0.06, "Ge102": 0.06}}], "included_correction_for_periodic_images_eV": 0.1, "near_atoms_angstrom": {"Ge94": [1.31, 0.4, -1.36], "Ge96": [-1.31, -0.4, -1.37], "Ge113": [0.53, -1.44, 1.29], "Ge117": [-0.53, 1.44, 1.29], "Ge101": [-3.34, -1.11, 0.02], "Ge104": [3.34, 1.11, 0.02], "Ge102": [-1.24, 3.51, 0.11], "Ge103": [1.24, -3.51, 0.11], "Si126": [-1.09, -2.38, 2.85], "Si127": [1.09, 2.38, 2.85], "Ge86": [-1.16, -2.36, -2.85], "Ge87": [1.16, 2.36, -2.85], "Si123": [2.35, -1.27, 2.86], "Si121": [-2.35, 1.27, 2.87], "Ge83": [2.39, -1.2, -2.87], "Ge81": [-2.39, 1.21, -2.87], "Ge97": [0.53, 4.22, -1.42]}}, "change of HSE06's formation energy in a cell of twice the area, eV": 0.06, "higher_forms_without_the_electronic_search": {"HSE06": [{"eV_higher": 0.02, "net_spin_moment_mu_B": 2}], "r²SCAN": [{"eV_higher": 0.01, "net_spin_moment_mu_B": 0, "new_bonds_angstrom": {"Ge94–Ge96": 2.79}}]}}], "charges_tried_and_not_held": {"HSE06": {"−3": "an electron lay in the stack's own empty states, wholly or in part"}, "r²SCAN": {"−3": "an electron lay in the stack's own empty states, wholly or in part", "−4": "an electron lay in the stack's own empty states, wholly or in part"}}, "agreement_of_the_functionals": {"formation_energies_of_one_sign": "3 of 3"}, "run_times": ["r²SCAN relaxation in our DFT code, 7 runs (239 to 240 atoms): 79 to 657 s each on 16 vCPUs (AMD EPYC, AMD EPYC 9755, Intel Xeon).", "search of the defect's forms with the learned potential PET-MAD, 2 runs (239 atoms): 275 to 306 s each on 16 vCPUs (AMD EPYC).", "r²SCAN single point with a search for lower states in our DFT code, 4 runs (239 to 240 atoms): 113 to 1,878 s each on 32 vCPUs (AMD EPYC, Intel Xeon).", "r²SCAN rough single points on the proposed forms in our DFT code, 4 runs (239 atoms): 136 to 162 s each on 16 vCPUs (AMD EPYC).", "r²SCAN relaxation in our DFT code, 9 runs (239 atoms): 259 to 618 s each on 32 vCPUs (AMD EPYC, AMD EPYC 9755, Intel Xeon).", "relaxations with a learned potential, and not DFT, 6 runs (239 atoms): 3 to 7 s each on one shared H100.", "r²SCAN relaxation in our DFT code, 3 runs (239 atoms): 14 to 22 s each on one H100.", "HSE06 relaxation in our DFT code (240 atoms): 18 s on one H200.", "HSE06 single point with a search for lower states in our DFT code (240 atoms): 51 s on one H200.", "HSE06 relaxation in our DFT code, 9 runs (239 to 480 atoms): 19 to 126 s each on one H100.", "HSE06 single point with a search for lower states in our DFT code, 6 runs (239 atoms): 51 to 69 s each on one H100.", "HISS single point with a search for lower states in our DFT code, 3 runs (239 atoms): 64 to 70 s each on one H100.", "HISS single point with a search for lower states in our DFT code (240 atoms): 83 s on one H200.", "TASK single point with a search for lower states in our DFT code, 3 runs (239 atoms): 14 to 16 s each on one H100.", "TASK single point with a search for lower states in our DFT code (240 atoms): 118 s on 32 vCPUs (AMD EPYC)."]}